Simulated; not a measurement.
{"formula": "BaV10O17", "space_group": "C2/c", "property": "orbital make-up of the electronic states", "method": {"name": "r²SCAN+U (U = 1 eV on V), with Löwdin's projections of the states", "program": "our DFT code", "known_error": "In our tests on eleven compounds of Cr to Ni, VASP's U, which acts on other orbitals than our DFT code's, gave the d states 1 to 9 points more of the valence edge, in one made the lowest empty state another band's, and moved the d states' centre up by up to 0.4 eV and the anion's p down by up to 0.6 in the five where those were compared, while another choice of orbitals often changes a share by 10 to 60% of itself."}, "notes": ["Our DFT code projects the states on free atoms' orbitals, made orthogonal by Löwdin's method, and our own script averages over energy, so counts and shares are approximate.", "A shell's centre is the mean energy of the middle 80% of its filled states, over all its element's atoms, and its marks are the means around their 10% and 90% points. Its count includes its share of the bonds, so a formally empty shell has one too.", "What a shell has below the lowest energy that is counted, as in the 2s bands of N, O and F, is left out, so its count can be short.", "Energies are from the valence-band top, and states are counted down to −12 eV, or −17 for Ba 5p. A shell may have gaps between its marks, so its centre is a mean and needn't be a level. Weight in a distant band can pull a mark far out, and the centre too.", "The U lowers the filled states of the shell that it acts on and raises the empty ones, so these figures depend on its size.", "The shares of the highest filled and the lowest empty state are means over any states that are degenerate with them. Those within 0.3 eV can differ, since a flatter band nearby can outweigh that state.", "The rest of the states lies in shells that aren't named, such as most elements' outer s, or in no orbital, as between the atoms. Most metals' empty p shells aren't projected on, so their neighbours' counts and shares take in part of that weight.", "The empty d shell of Ba is projected on for the shares, and not for the counts.", "The d shell of Ba is wide enough to take in part of the neighbours' states, so its weight in the filled states can be too high.", "These states are calculated without spin–orbit coupling, which would split Ba 5p.", "The remaining notes are on the crystal's structure and ground state.", "In our tests on oxides, the gap in r²SCAN with a U missed measured ones by 0.5 eV on average, and was about as often too wide as too narrow.", "r²SCAN+U can choose the wrong magnetic order, or give one to a crystal that really has none."], "caution": "The crystal's structure or ground state is in some doubt; see the notes after the results.", "structure": {"cell": {"a": 18.831, "b": 5.963, "c": 14.054, "beta": 129.77}, "sites": [["Ba", "4e", 0, 0.1212, 0.25], ["V", "8f", 0.0889, 0.3694, 0.1026], ["V", "8f", 0.0919, 0.3692, 0.9148], ["V", "8f", 0.093, 0.1234, 0.5926], ["V", "8f", 0.2283, 0.3784, 0.8805], ["V", "8f", 0.233, 0.1256, 0.3922], ["O", "4e", 0, 0.6287, 0.25], ["O", "8f", 0.0347, 0.1346, 0.9619], ["O", "8f", 0.0404, 0.3886, 0.4633], ["O", "8f", 0.1289, 0.1176, 0.2121], ["O", "8f", 0.1427, 0.3709, 0.7192], ["O", "8f", 0.1741, 0.137, 0.9194], ["O", "8f", 0.1739, 0.3904, 0.4184], ["O", "8f", 0.1943, 0.3674, 0.1025], ["O", "8f", 0.2019, 0.1283, 0.6076]], "relaxed_in": "r²SCAN+U (U = 1 eV on V)", "starting_structure": "a calculated one from the Materials Project"}, "values": {"filled_shells": {"Ba 5p": {"electrons_per_atom": 5.9, "centre_eV": -12.63, "lower_mark_eV": -12.7, "upper_mark_eV": -11.9}, "V 3d": {"electrons_per_atom": 3.1, "centre_eV": -2.76, "lower_mark_eV": -6.2, "upper_mark_eV": -0.2}, "O 2p": {"electrons_per_atom": 5.0, "centre_eV": -4.57, "lower_mark_eV": -6.4, "upper_mark_eV": -2.8}}, "shares_within_0.3_eV_of_the_valence_band_top_percent": {"V 3d": 83, "O 2p": 16, "the rest": 2}, "shares_within_0.3_eV_of_the_conduction_band_bottom_percent": {"V 3d": 81, "O 2p": 16, "the rest": 2}, "shares_of_the_highest_filled_state_percent": {"V 3d": 82, "O 2p": 16, "the rest": 2}, "shares_of_the_lowest_empty_state_percent": {"V 3d": 87, "O 2p": 11, "the rest": 2}, "other_spins_edge_below_the_valence_band_top_eV": 0.06, "other_spins_edge_above_the_conduction_band_bottom_eV": 0.48, "top_and_bottom_have_opposite_spins": false}, "ground_state": {"method": "r²SCAN+U", "program": "our DFT code", "energy_above_hull_meV_per_atom": 0, "magnetic_order": "ferrimagnetic", "kind_of_order_is_decided_in_this_method": false}, "notes_on_the_results": {"notes": ["The highest energy at which Ba 5p holds most of the states is −12.55 eV, and the next band begins 5.15 eV above that.", "The remaining notes are on the crystal's structure and ground state.", "The magnetic order is undecided, since the lowest states are too close to rank with confidence.", "The electrons with a U may settle in several states, and this is the lowest that a search found in this cell."]}, "run_times": {"this_property": ["Our DFT code, r²SCAN+U single point with density of states, 2 runs (56 atoms, 6×6×6 k-mesh, 10×10×10 k-mesh for the density of states, spin-polarised): 14 to 15 min each on 32 vCPUs (AMD EPYC).", "Of these, the runs added for the analysis of the shells (methods run: r²SCAN+U) used 7.7 vCPU-hours.", "Of these, the runs added for the analysis of the band edges (methods run: r²SCAN+U) used 7.9 vCPU-hours.", "A calculation may also rest on runs that weren't added for it."]}}